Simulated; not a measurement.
{"series": "H replaced by F, on diamond(100)-(2×1), with one H on each dimer atom", "what_changes": "the coverage", "about": "These values are gathered from the members' own records, and the series may have further members that aren't given here. A pair of members is compared in the methods that have both. The methods disagree on it if two put it in opposite orders, each by more than any stated margin, and it's otherwise too close to tell if one is within that margin. Signs are counted likewise. A percentage is null where the mean size is within the margin. Agreement between methods doesn't show that they're right.", "quantities": [{"quantity": "the mean energy of H(surface) + HF(g) → F(surface) + H₂(g), in eV", "methods_and_checks": ["r²SCAN+rVV10, on the lowest structures that a search on learned potentials and DFT's relaxations found. A mean or a change counts from the starting surface. RPBE, rev-vdW-DF2 and HSE06 are single points on the r²SCAN+rVV10 structures and lattice, and of those only rev-vdW-DF2 has dispersion. The cell keeps the untreated lattice, so a modified layer can be strained. Energies have no zero-point, thermal or spin–orbit terms, and none is a barrier. Against measurements, r²SCAN+rVV10 overbound atoms on metals by a mean 12% of their bonds (28% for halogens), where RPBE erred by 5%, and its shifts of levels were off by 38%. Both missed our marks. No binding energy was checked on a semiconductor."], "members": [{"member": "1.0 per nm², or 1/16 for each (1×1) cell of the unreconstructed face", "note": "The added atoms lie on the surface, and break none of its back bonds.", "r²SCAN+rVV10": 0.64, "RPBE": 0.82, "rev-vdW-DF2": 0.63, "HSE06": 0.84}, {"member": "4.0 per nm², or 1/4 for each (1×1) cell of the unreconstructed face", "note": "The added atoms lie on the surface, and break none of its back bonds.", "r²SCAN+rVV10": 0.66, "RPBE": 0.85, "rev-vdW-DF2": 0.65, "HSE06": 0.86}, {"member": "7.9 per nm², or 1/2 for each (1×1) cell of the unreconstructed face", "note": "The added atoms lie on the surface, and break none of its back bonds.", "r²SCAN+rVV10": 0.72, "RPBE": 0.92, "rev-vdW-DF2": 0.71, "HSE06": 0.92}, {"member": "11.9 per nm², or 3/4 for each (1×1) cell of the unreconstructed face", "note": "The added atoms lie on the surface, and break none of its back bonds.", "r²SCAN+rVV10": 0.89, "RPBE": 1.11, "rev-vdW-DF2": 0.89, "HSE06": 1.1}, {"member": "15.8 per nm², or 1 for each (1×1) cell of the unreconstructed face", "note": "The added atoms lie on the surface, and break none of its back bonds.", "r²SCAN+rVV10": 1.0, "RPBE": 1.24, "rev-vdW-DF2": 1.01, "HSE06": 1.23}], "agreement": {"margin": 0.03, "all methods": {"on_each_member's_sign": {"agree": 5, "disagree": 0}, "on_each_pair's_order": {"agree": 9, "disagree": 0, "too_close_to_tell": 1}}, "RPBE against r²SCAN+rVV10": {"on_each_member's_sign": {"agree": 5, "disagree": 0}, "on_each_pair's_order": {"agree": 9, "disagree": 0, "too_close_to_tell": 1}, "mean_difference": 0.206, "mean_absolute_difference_as_percent_of_the_mean_size": 26.3, "mean_absolute_difference_in_changes_between_members_as_percent_of_their_mean_size": 15.8}, "rev-vdW-DF2 against r²SCAN+rVV10": {"on_each_member's_sign": {"agree": 5, "disagree": 0}, "on_each_pair's_order": {"agree": 9, "disagree": 0, "too_close_to_tell": 1}, "mean_difference": -0.004, "mean_absolute_difference_as_percent_of_the_mean_size": 1.0, "mean_absolute_difference_in_changes_between_members_as_percent_of_their_mean_size": 5.3}, "HSE06 against r²SCAN+rVV10": {"on_each_member's_sign": {"agree": 5, "disagree": 0}, "on_each_pair's_order": {"agree": 9, "disagree": 0, "too_close_to_tell": 1}, "mean_difference": 0.208, "mean_absolute_difference_as_percent_of_the_mean_size": 26.6, "mean_absolute_difference_in_changes_between_members_as_percent_of_their_mean_size": 7.4}}}, {"quantity": "the rise of the vacuum level over the slab's inside, in eV", "methods_and_checks": ["r²SCAN+rVV10, on the lowest structures that a search on learned potentials and DFT's relaxations found. A mean or a change counts from the starting surface. RPBE, rev-vdW-DF2 and HSE06 are single points on the r²SCAN+rVV10 structures and lattice, and of those only rev-vdW-DF2 has dispersion. The cell keeps the untreated lattice, so a modified layer can be strained. Energies have no zero-point, thermal or spin–orbit terms, and none is a barrier. Against measurements, r²SCAN+rVV10 overbound atoms on metals by a mean 12% of their bonds (28% for halogens), where RPBE erred by 5%, and its shifts of levels were off by 38%. Both missed our marks. No binding energy was checked on a semiconductor."], "members": [{"member": "1.0 per nm², or 1/16 for each (1×1) cell of the unreconstructed face", "r²SCAN+rVV10": 0.3, "RPBE": 0.29, "rev-vdW-DF2": 0.29, "HSE06": 0.32}, {"member": "4.0 per nm², or 1/4 for each (1×1) cell of the unreconstructed face", "r²SCAN+rVV10": 1.21, "RPBE": 1.16, "rev-vdW-DF2": 1.17, "HSE06": 1.28}, {"member": "7.9 per nm², or 1/2 for each (1×1) cell of the unreconstructed face", "r²SCAN+rVV10": 2.34, "RPBE": 2.25, "rev-vdW-DF2": 2.27, "HSE06": 2.47}, {"member": "11.9 per nm², or 3/4 for each (1×1) cell of the unreconstructed face", "r²SCAN+rVV10": 3.3, "RPBE": 3.16, "rev-vdW-DF2": 3.2, "HSE06": 3.49}, {"member": "15.8 per nm², or 1 for each (1×1) cell of the unreconstructed face", "r²SCAN+rVV10": 4.16, "RPBE": 3.96, "rev-vdW-DF2": 4.03, "HSE06": 4.4}], "agreement": {"margin": 0.03, "all methods": {"on_each_member's_sign": {"agree": 5, "disagree": 0}, "on_each_pair's_order": {"agree": 10, "disagree": 0}}, "RPBE against r²SCAN+rVV10": {"on_each_member's_sign": {"agree": 5, "disagree": 0}, "on_each_pair's_order": {"agree": 10, "disagree": 0}, "mean_difference": -0.098, "mean_absolute_difference_as_percent_of_the_mean_size": 4.3, "mean_absolute_difference_in_changes_between_members_as_percent_of_their_mean_size": 4.8}, "rev-vdW-DF2 against r²SCAN+rVV10": {"on_each_member's_sign": {"agree": 5, "disagree": 0}, "on_each_pair's_order": {"agree": 10, "disagree": 0}, "mean_difference": -0.07, "mean_absolute_difference_as_percent_of_the_mean_size": 3.1, "mean_absolute_difference_in_changes_between_members_as_percent_of_their_mean_size": 3.1}, "HSE06 against r²SCAN+rVV10": {"on_each_member's_sign": {"agree": 5, "disagree": 0}, "on_each_pair's_order": {"agree": 10, "disagree": 0}, "mean_difference": 0.13, "mean_absolute_difference_as_percent_of_the_mean_size": 5.7, "mean_absolute_difference_in_changes_between_members_as_percent_of_their_mean_size": 5.7}}}, {"quantity": "the energy to take off CF(g), in eV", "methods_and_checks": ["r²SCAN+rVV10. Each value is one local removal from the lowest structure that a search found, with ligands from within 5 Å. What stays behind was only relaxed, so a value is an upper bound, and can jump by several eV between members with the atom that was within reach and how well its hole heals. All the methods share those structures, so their agreement doesn't make such a jump a trend in etching. None has been checked against a measurement. RPBE, rev-vdW-DF2 and HSE06 are single points on the r²SCAN+rVV10 structures and lattice, and of those only rev-vdW-DF2 has dispersion. The cell keeps the untreated lattice, so a modified layer can be strained. Energies have no zero-point, thermal or spin–orbit terms, and none is a barrier."], "members": [{"member": "1.0 per nm², or 1/16 for each (1×1) cell of the unreconstructed face", "note": "Bonds cut: 3 C–C. It had 1 of its 1 ligand already.", "r²SCAN+rVV10": 9.15, "RPBE": 8.22, "rev-vdW-DF2": 9.1, "HSE06": 9.43}, {"member": "4.0 per nm², or 1/4 for each (1×1) cell of the unreconstructed face", "note": "Bonds cut: 3 C–C. It had 1 of its 1 ligand already.", "r²SCAN+rVV10": 9.21, "RPBE": 8.29, "rev-vdW-DF2": 9.16, "HSE06": 9.49}, {"member": "7.9 per nm², or 1/2 for each (1×1) cell of the unreconstructed face", "note": "Bonds cut: 3 C–C. It had 1 of its 1 ligand already.", "r²SCAN+rVV10": 9.18, "RPBE": 8.25, "rev-vdW-DF2": 9.14, "HSE06": 9.43}, {"member": "11.9 per nm², or 3/4 for each (1×1) cell of the unreconstructed face", "note": "Bonds cut: 3 C–C. It had 1 of its 1 ligand already.", "r²SCAN+rVV10": 8.79, "RPBE": 7.68, "rev-vdW-DF2": 8.66, "HSE06": 9.02}, {"member": "15.8 per nm², or 1 for each (1×1) cell of the unreconstructed face", "note": "Bonds cut: 3 C–C. It had 1 of its 1 ligand already.", "r²SCAN+rVV10": 8.58, "RPBE": 7.4, "rev-vdW-DF2": 8.44, "HSE06": 8.79}], "agreement": {"margin": 0.03, "all methods": {"on_each_member's_sign": {"agree": 5, "disagree": 0}, "on_each_pair's_order": {"agree": 8, "disagree": 0, "too_close_to_tell": 2}}, "RPBE against r²SCAN+rVV10": {"on_each_member's_sign": {"agree": 5, "disagree": 0}, "on_each_pair's_order": {"agree": 8, "disagree": 0, "too_close_to_tell": 2}, "mean_difference": -1.01, "mean_absolute_difference_as_percent_of_the_mean_size": 11.3, "mean_absolute_difference_in_changes_between_members_as_percent_of_their_mean_size": 42.4}, "rev-vdW-DF2 against r²SCAN+rVV10": {"on_each_member's_sign": {"agree": 5, "disagree": 0}, "on_each_pair's_order": {"agree": 8, "disagree": 0, "too_close_to_tell": 2}, "mean_difference": -0.082, "mean_absolute_difference_as_percent_of_the_mean_size": 0.9, "mean_absolute_difference_in_changes_between_members_as_percent_of_their_mean_size": 17.0}, "HSE06 against r²SCAN+rVV10": {"on_each_member's_sign": {"agree": 5, "disagree": 0}, "on_each_pair's_order": {"agree": 8, "disagree": 0, "too_close_to_tell": 2}, "mean_difference": 0.25, "mean_absolute_difference_as_percent_of_the_mean_size": 2.8, "mean_absolute_difference_in_changes_between_members_as_percent_of_their_mean_size": 11.5}}}, {"quantity": "the energy to take off CF₂(g), in eV", "methods_and_checks": ["r²SCAN+rVV10. Each value is one local removal from the lowest structure that a search found, with ligands from within 5 Å. What stays behind was only relaxed, so a value is an upper bound, and can jump by several eV between members with the atom that was within reach and how well its hole heals. All the methods share those structures, so their agreement doesn't make such a jump a trend in etching. None has been checked against a measurement. RPBE, rev-vdW-DF2 and HSE06 are single points on the r²SCAN+rVV10 structures and lattice, and of those only rev-vdW-DF2 has dispersion. The cell keeps the untreated lattice, so a modified layer can be strained. Energies have no zero-point, thermal or spin–orbit terms, and none is a barrier."], "members": [{"member": "4.0 per nm², or 1/4 for each (1×1) cell of the unreconstructed face", "note": "Bonds cut: 3 C–C and 1 C–F. It had 1 of its 2 ligands, and took 1 from other atoms.", "r²SCAN+rVV10": 8.82, "RPBE": 7.63, "rev-vdW-DF2": 8.66, "HSE06": 9.07}, {"member": "7.9 per nm², or 1/2 for each (1×1) cell of the unreconstructed face", "note": "Bonds cut: 3 C–C, 1 C–H and 2 C–F. It had none of its 2 ligands, and took 2 from other atoms.", "r²SCAN+rVV10": 8.44, "RPBE": 7.33, "rev-vdW-DF2": 8.39, "HSE06": 8.53}, {"member": "11.9 per nm², or 3/4 for each (1×1) cell of the unreconstructed face", "note": "Bonds cut: 3 C–C, 1 C–H and 2 C–F. It had none of its 2 ligands, and took 2 from other atoms.", "r²SCAN+rVV10": 7.93, "RPBE": 6.66, "rev-vdW-DF2": 7.83, "HSE06": 7.96}, {"member": "15.8 per nm², or 1 for each (1×1) cell of the unreconstructed face", "note": "Bonds cut: 3 C–C and 1 C–F. It had 1 of its 2 ligands, and took 1 from other atoms. With the rest in its lowest known form it would be 7.67 eV in r²SCAN+rVV10. Its own record lists a doubt.", "r²SCAN+rVV10": 8.43, "RPBE": 6.9, "rev-vdW-DF2": 8.19, "HSE06": 8.45}], "agreement": {"margin": 0.03, "all methods": {"on_each_member's_sign": {"agree": 4, "disagree": 0}, "on_each_pair's_order": {"agree": 5, "disagree": 0, "too_close_to_tell": 1}}, "RPBE against r²SCAN+rVV10": {"on_each_member's_sign": {"agree": 4, "disagree": 0}, "on_each_pair's_order": {"agree": 5, "disagree": 0, "too_close_to_tell": 1}, "mean_difference": -1.27, "mean_absolute_difference_as_percent_of_the_mean_size": 15.2, "mean_absolute_difference_in_changes_between_members_as_percent_of_their_mean_size": 50.0}, "rev-vdW-DF2 against r²SCAN+rVV10": {"on_each_member's_sign": {"agree": 4, "disagree": 0}, "on_each_pair's_order": {"agree": 5, "disagree": 0, "too_close_to_tell": 1}, "mean_difference": -0.137, "mean_absolute_difference_as_percent_of_the_mean_size": 1.6, "mean_absolute_difference_in_changes_between_members_as_percent_of_their_mean_size": 23.5}, "HSE06 against r²SCAN+rVV10": {"on_each_member's_sign": {"agree": 4, "disagree": 0}, "on_each_pair's_order": {"agree": 5, "disagree": 0, "too_close_to_tell": 1}, "mean_difference": 0.0975, "mean_absolute_difference_as_percent_of_the_mean_size": 1.2, "mean_absolute_difference_in_changes_between_members_as_percent_of_their_mean_size": 28.0}}}, {"quantity": "the energy to take off CF₄(g), in eV", "methods_and_checks": ["r²SCAN+rVV10. Each value is one local removal from the lowest structure that a search found, with ligands from within 5 Å. What stays behind was only relaxed, so a value is an upper bound, and can jump by several eV between members with the atom that was within reach and how well its hole heals. All the methods share those structures, so their agreement doesn't make such a jump a trend in etching. None has been checked against a measurement. RPBE, rev-vdW-DF2 and HSE06 are single points on the r²SCAN+rVV10 structures and lattice, and of those only rev-vdW-DF2 has dispersion. The cell keeps the untreated lattice, so a modified layer can be strained. Energies have no zero-point, thermal or spin–orbit terms, and none is a barrier."], "members": [{"member": "7.9 per nm², or 1/2 for each (1×1) cell of the unreconstructed face", "note": "Bonds cut: 3 C–C, 1 C–H and 4 C–F. It had none of its 4 ligands, and took 4 from other atoms.", "r²SCAN+rVV10": 8.36, "RPBE": 7.16, "rev-vdW-DF2": 8.44, "HSE06": 8.26}, {"member": "11.9 per nm², or 3/4 for each (1×1) cell of the unreconstructed face", "note": "Bonds cut: 3 C–C and 3 C–F. It had 1 of its 4 ligands, and took 3 from other atoms.", "r²SCAN+rVV10": 7.24, "RPBE": 5.78, "rev-vdW-DF2": 7.23, "HSE06": 7.06}, {"member": "15.8 per nm², or 1 for each (1×1) cell of the unreconstructed face", "note": "Bonds cut: 3 C–C and 3 C–F. It had 1 of its 4 ligands, and took 3 from other atoms.", "r²SCAN+rVV10": 7.11, "RPBE": 5.45, "rev-vdW-DF2": 7.02, "HSE06": 6.81}], "agreement": {"margin": 0.03, "all methods": {"on_each_member's_sign": {"agree": 3, "disagree": 0}, "on_each_pair's_order": {"agree": 3, "disagree": 0}}, "RPBE against r²SCAN+rVV10": {"on_each_member's_sign": {"agree": 3, "disagree": 0}, "on_each_pair's_order": {"agree": 3, "disagree": 0}, "mean_difference": -1.44, "mean_absolute_difference_as_percent_of_the_mean_size": 19.0, "mean_absolute_difference_in_changes_between_members_as_percent_of_their_mean_size": 36.8}, "rev-vdW-DF2 against r²SCAN+rVV10": {"on_each_member's_sign": {"agree": 3, "disagree": 0}, "on_each_pair's_order": {"agree": 3, "disagree": 0}, "mean_difference": -0.00667, "mean_absolute_difference_as_percent_of_the_mean_size": 0.8, "mean_absolute_difference_in_changes_between_members_as_percent_of_their_mean_size": 13.6}, "HSE06 against r²SCAN+rVV10": {"on_each_member's_sign": {"agree": 3, "disagree": 0}, "on_each_pair's_order": {"agree": 3, "disagree": 0}, "mean_difference": -0.193, "mean_absolute_difference_as_percent_of_the_mean_size": 2.6, "mean_absolute_difference_in_changes_between_members_as_percent_of_their_mean_size": 16.0}}}]}